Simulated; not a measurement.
{"formula": "BaSeS2", "space_group": "P-42_1m", "property": "relaxed structure and formation energy", "method": {"name": "r²SCAN+rVV10", "program": "dft", "known_error": "On compounds with a large volume per atom in our tests, it missed measured formation enthalpies by 0.06 eV per atom and volumes by 1.7% on average. Its competing phases and elements may have used any of our builds. Put on one zero, their energies agreed within 0.13 meV per atom in nine of ten, but about one magnetic run in fifty ended in another state."}, "notes": ["A learned potential took the relaxation's first steps, and DFT finished it. No distortion of lower symmetry was looked for, except any that an order of spins or orbitals brings, so the crystal may be unstable against one.", "The hull is built from a list of measured and predicted phases of these elements, in the same method. Most of those were relaxed by a learned potential and then loosely by DFT, which in a few left the potential's cell as it was.", "The formation energy is relative to bcc Ba, trigonal Se and orthorhombic S₈.", "Our list of phases has no other structure of this formula, so none was compared.", "The gap in r²SCAN+rVV10 is typically 20 to 30% too narrow, by our tests."], "values": {"formation_energy_eV_per_atom": -1.312, "energy_above_hull_meV_per_atom": 0, "cohesive_energy_eV_per_atom": 4.08, "band_gap_eV": 1.57, "gap_is_direct": true, "least_direct_gap_eV": 1.57, "density_g_per_cm3": 4.58, "volume_Å3_per_atom": 25.4, "magnetic_order": "none", "dimensions_of_bonding": 3, "is_polar": false, "nearest_neighbours_Å": {"Se–S": 2.23, "Ba–S": 3.25}, "neighbours": {"Ba": "8 S (4 at 3.25 and 4 at 3.33 Å) and 4 Se at 3.60 Å", "Se": "2 S at 2.23 Å (112° apart) and 4 Ba at 3.60 Å", "S": "1 Se at 2.23 Å and 4 Ba (2 at 3.25 and 2 at 3.33 Å)"}, "lowest_mixture_of_other_formulas": [{"formula": "BaS3", "space_group": "P-42_1m", "share_of_atoms": 0.667, "formation_energy_eV_per_atom": -1.321, "structure_is_from": "the Materials Project"}, {"formula": "BaSe3", "space_group": "P-42_1m", "share_of_atoms": 0.333, "formation_energy_eV_per_atom": -1.266, "structure_is_from": "the Materials Project"}], "energy_above_that_mixture_meV_per_atom": -9}, "structure": {"cell": {"a": 7.051, "c": 4.088}, "sites": [["Ba", "2a", 0, 0, 0], ["Se", "2c", 0, 0.5, 0.1783], ["S", "4e", 0.1855, 0.6855, 0.4838]], "relaxed_in": "r²SCAN+rVV10", "before_relaxation": {"source": "a calculated one from the Open Quantum Materials Database", "space_group": "P-42_1m", "cell": {"a": 7.138, "c": 4.133}, "sites": [["Ba", "2a", 0, 0, 0], ["Se", "2c", 0, 0.5, 0.1821], ["S", "4e", 0.1851, 0.6851, 0.4864]]}}, "notes_on_the_results": {"notes": ["Through its 8 S, Ba shares faces with 2 Ba, edges with 4 Ba, and corners with 8 Ba. That count leaves out Se.", "The relaxed crystal is itself among the listed phases, one from OQMD.", "No moments survive from a start with parallel spins.", "The band gap is direct, at Γ."]}, "run_times": {"relaxation_and_ground_state": ["The learned potential PET-MAD, first guess at the structure, which DFT may not use (8 atoms): 13 s on 4 vCPUs (AMD EPYC).", "r²SCAN+rVV10 single point, 2 runs (8 atoms): 7 s (48 k-points, spin-polarised) and 8 s (180 k-points) on 4 vCPUs (AMD EPYC).", "r²SCAN+rVV10 relaxation (8 atoms, 48 k-points, 7 steps): 13 s on 4 vCPUs (AMD EPYC).", "r²SCAN+rVV10 single point with band energies, 2 runs (8 atoms, 48 k-points): 7 s (bands at 3 k-points) and 12 s (bands at 54 k-points) on 4 vCPUs (AMD EPYC).", "Together these used 4.0 vCPU-minutes."]}}